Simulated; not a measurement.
{"material": "amorphous Ca₀.₆Ga₀.₄O₁.₂ on monolayer MoS₂", "family": "amorphous insulators on monolayer channels", "design": {"channel": "MoS2", "host": "Ca", "guest": "Ga", "share": 0.4, "nitrogen": 0}, "what": "one periodic stack of amorphous Ca₀.₆Ga₀.₄O₁.₂ and monolayer MoS₂, with two interfaces", "formula": "Ca36Ga24Mo12H8O76S24", "method": "A stack is periodic, with one perfect trigonal prismatic sheet of 12 formula units between the two faces of a film of the insulator. The film was melted and quenched alone by the learned potential PET-MAD, with every mass set to 25 u, and four hydrogens on each face, which extra anions balance (two H₂O in an oxide). Restraints kept it within 21 Å, the anions apart, and each hydrogen on an anion near its face. That potential, with D3's dispersion, laid the sheet on the film and set the stack's height. Then r²SCAN+rVV10 relaxed its atoms for up to about eight steps at Γ, and r²SCAN at one other k-point lined up the sheet and the film's middle by the potentials at their atoms. The insulator's edges are medians over 6 cells of the glass alone, which PET-MAD quenched and r²SCAN relaxed. They are from PBE0 with 1/ε∞ of exact exchange, in one snapshot of PET-MAD's zero-point and 300 K vibrations. The sheet is cut from the 2H crystal, as r²SCAN+rVV10 relaxes that. Its edges are the free sheet's in HSE06, each moved as spin–orbit coupling moves r²SCAN's. The code is our DFT code, but for the crystal, the spin–orbit shifts and the glass's ε∞, which are VASP's.", "check_against_measurements": {"summary": "This method failed its check, against 20 barriers for holes by photoemission on MoS₂ and WS₂ of one or more layers. A change of insulator was 1.31 eV off (root mean square), where 0.5 was allowed and predicting no change gives 1.28. The values were 1.0 eV off, and the worst, one each of TiO₂ and ZnO, 2.5 eV. Three changes of channel on silica were 0.95 eV off, against 0.57. Six conduction edges by internal photoemission were from 0.4 eV too low to 1.4 eV too high. These figures are from before hydrogen was tethered to the anions in the melt. The channel's gap, which the barrier for electrons subtracts, is unchecked, as are the density, the permittivity and the bonds.", "properties": {}}, "caveats": ["The barriers rest on the dipoles of the film's faces, which the potential and the assumed amount of hydrogen set, and the standard errors leave that out. The potential feels no long-range field, and nothing keeps a film unpolarised. So a stack's barriers are for the film's middle, between faces whose own can differ by 2 eV. An insulator that is grown on a sheet may meet it quite differently, and its screening of the sheet's gap isn't included.", "A stack has a gap if r²SCAN gives it over 0.3 eV at its one k-point. The others are averaged in, and the mean is unsound if they are the majority.", "By our own rule, a cell is partly crystallised if its cations' strongest Bragg peak is over half a perfect crystal's. Glassy ones have 0.15 to 0.4 of it, and some lie between.", "The hybrid's gaps of these glasses can miss those of real films by about 2 eV either way. Silica's is 9.9 eV against a measured 8.9 (Afanas'ev and Stesmans, 2000).", "The quick quench leaves defects in some films, such as molecules of water, or silicon with under four anions."], "this_stack": {"electron_barrier_ev": 2.079, "hole_barrier_ev": 1.253, "r2scan_gap_at_one_k_point_ev": 1.438}, "mean_of_all_stacks": {"electron_barrier_ev": 2.631, "hole_barrier_ev": 0.701, "percent_with_a_gap": 100.0}, "partly_crystallised": false, "strongest_bragg_peak_of_the_cations": 0.151, "closest_pair_across_without_hydrogen": {"atoms": "S–O", "angstrom": 2.77}, "hydrogens_on_no_anion": 0, "oxygens_with_two_or_more_hydrogens": 0, "quench_ps": 15.0, "structure_from_learned_potential": {"lattice_angstrom": [[11.0, 0.0, 0.0], [-5.5, 9.526, 0.0], [0.0, 0.0, 26.478]], "sites_fractional": [["Mo", 0.1678, 0.6772, 0.0601], ["S", 0.8338, 0.3426, 0.0002], ["S", 0.832, 0.3442, 0.1171], ["Mo", 0.3315, 0.0094, 0.0601], ["S", 1.0, 0.6787, 0.0028], ["S", 0.9991, 0.6767, 0.1176], ["Mo", 0.1658, 0.1768, 0.0608], ["S", 0.8334, 0.8449, 0.0024], ["S", 0.8308, 0.8423, 0.1198], ["Mo", 0.3327, 0.5103, 0.0604], ["S", 0.9992, 0.1755, 0.0022], ["S", 0.9995, 0.1778, 0.1197], ["Mo", 0.4991, 0.8437, 0.0594], ["S", 0.1663, 0.5105, 0.0019], ["S", 0.1658, 0.5101, 0.1191], ["Mo", 0.4972, 0.3423, 0.0594], ["S", 0.1645, 0.0102, 0.0019], ["S", 0.1664, 0.0111, 0.1196], ["Mo", 0.6651, 0.6778, 0.0599], ["S", 0.3301, 0.3422, 0.0014], ["S", 0.3337, 0.3447, 0.1193], ["Mo", 0.8325, 0.0098, 0.0609], ["S", 0.4987, 0.6773, 0.0009], ["S", 0.4994, 0.678, 0.1187], ["Mo", 0.6662, 0.1759, 0.059], ["S", 0.3328, 0.8442, 0.001], ["S", 0.3333, 0.8431, 0.1185], ["Mo", 0.8313, 0.5084, 0.0589], ["S", 0.4978, 0.1754, 0.0007], ["S", 0.5003, 0.1776, 0.1183], ["Mo", 0.999, 0.8459, 0.0611], ["S", 0.6649, 0.5101, 0.0004], ["S", 0.6641, 0.5094, 0.1167], ["Mo", 0.9993, 0.3431, 0.06], ["S", 0.6676, 0.0094, 0.0009], ["S", 0.6643, 0.0097, 0.1186], ["O", 0.5681, 0.3434, 0.2579], ["O", 0.6729, 0.7297, 0.3638], ["O", 0.7093, 0.1978, 0.3269], ["O", 0.8123, 0.2601, 0.7956], ["O", 0.0602, 0.2259, 0.4906], ["O", 0.1014, 0.1164, 0.8657], ["Ca", 0.5534, 0.7097, 0.2719], ["Ca", 0.8888, 0.1571, 0.7382], ["Ca", 0.4534, 0.6001, 0.4017], ["O", 0.6476, 0.3684, 0.4585], ["O", 0.3637, 0.0836, 0.6677], ["Ga", 0.0117, 0.8665, 0.4485], ["Ca", 0.1511, 0.4242, 0.5524], ["Ga", 0.0098, 0.6414, 0.5664], ["Ga", 0.775, 0.3588, 0.7508], ["Ca", 0.4996, 0.674, 0.5289], ["O", 0.1341, 0.4851, 0.7879], ["O", 0.0447, 0.8016, 0.8193], ["O", 0.403, 0.502, 0.7762], ["Ca", 0.6593, 0.7501, 0.8405], ["Ca", 0.5924, 0.2725, 0.3771], ["O", 0.8555, 0.5716, 0.5243], ["Ca", 0.5682, 0.5024, 0.7299], ["Ga", 0.6327, 0.8701, 0.6322], ["Ca", 0.5277, 0.1019, 0.5582], ["Ca", 0.9094, 0.8718, 0.3257], ["O", 0.8866, 0.5467, 0.7442], ["O", 0.8411, 0.1459, 0.8874], ["O", 0.0713, 0.9917, 0.2576], ["Ca", 0.827, 0.3431, 0.4985], ["O", 0.2591, 0.78, 0.702], ["O", 0.3458, 0.9664, 0.5115], ["O", 0.8252, 0.3, 0.6908], ["Ca", 0.9181, 0.2382, 0.3734], ["Ga", 0.4094, 0.3053, 0.2961], ["O", 0.6186, 0.6172, 0.4687], ["O", 0.7954, 0.2029, 0.2269], ["O", 0.4376, 0.4019, 0.6579], ["O", 0.3612, 0.6016, 0.3214], ["O", 0.8629, 0.0428, 0.3093], ["O", 0.2803, 0.1615, 0.4555], ["O", 0.2276, 0.4741, 0.6859], ["Ca", 0.3233, 0.5621, 0.8481], ["O", 0.5004, 0.4242, 0.3528], ["Ca", 0.2843, 0.7525, 0.4757], ["Ga", 0.0116, 0.8931, 0.6356], ["O", 0.6915, 0.8575, 0.5687], ["O", 0.125, 0.2155, 0.7412], ["Ga", 0.3936, 0.547, 0.6499], ["O", 0.3985, 0.2265, 0.5615], ["Ca", 0.5939, 0.378, 0.8569], ["O", 0.9452, 0.9008, 0.5065], ["Ca", 0.9654, 0.3862, 0.8568], ["O", 0.3699, 0.1243, 0.3144], ["Ca", 0.5517, 0.1146, 0.2554], ["Ca", 0.9606, 0.7346, 0.8988], ["O", 0.9835, 0.5511, 0.628], ["O", 0.7339, 0.6703, 0.7776], ["O", 0.4685, 0.8019, 0.8286], ["Ga", 0.7494, 0.5597, 0.465], ["O", 0.6554, 0.3059, 0.6122], ["Ca", 0.0874, 0.0205, 0.7891], ["Ga", 0.1551, 0.4558, 0.4368], ["O", 0.0622, 0.0677, 0.6073], ["Ga", 0.2221, 0.4062, 0.752], ["O", 0.8413, 0.9797, 0.7974], ["O", 0.7467, 0.9909, 0.6814], ["Ga", 0.2188, 0.9689, 0.2865], ["O", 0.7923, 0.4876, 0.3498], ["O", 0.1565, 0.3824, 0.8908], ["Ca", 0.7791, 0.7132, 0.5641], ["Ga", 0.8818, 0.6456, 0.7988], ["Ca", 0.4531, 0.7924, 0.7423], ["O", 0.343, 0.5998, 0.593], ["O", 0.0033, 0.9997, 0.4051], ["O", 0.7279, 0.0254, 0.3997], ["Ca", 0.2879, 0.8694, 0.8407], ["O", 0.5445, 0.708, 0.6789], ["Ca", 0.1878, 0.039, 0.5446], ["Ca", 0.6569, 0.0547, 0.8354], ["Ga", 0.8468, 0.3655, 0.6243], ["O", 0.4686, 0.0343, 0.4095], ["O", 0.8764, 0.6977, 0.4216], ["Ga", 0.1235, 0.1727, 0.4357], ["O", 0.5652, 0.521, 0.564], ["Ca", 0.8871, 0.0759, 0.5494], ["O", 0.8244, 0.5271, 0.856], ["O", 0.2459, 0.3033, 0.2812], ["O", 0.5347, 0.9061, 0.295], ["Ga", 0.5249, 0.3687, 0.6023], ["Ca", 0.0025, 0.1864, 0.2511], ["Ga", 0.6929, 0.0197, 0.3296], ["O", 0.8178, 0.5111, 0.2113], ["Ga", 0.6593, 0.5241, 0.2288], ["O", 0.1454, 0.6219, 0.5357], ["Ca", 0.3346, 0.7959, 0.342], ["O", 0.1542, 0.6843, 0.8918], ["O", 0.5406, 0.5771, 0.2062], ["O", 0.035, 0.3782, 0.3042], ["O", 0.5894, 0.3217, 0.7623], ["O", 0.2897, 0.0181, 0.7746], ["O", 0.5182, 0.5349, 0.881], ["Ca", 0.2272, 0.188, 0.669], ["Ca", 0.0777, 0.5589, 0.7103], ["O", 0.9098, 0.2946, 0.5743], ["O", 0.3053, 0.4999, 0.4804], ["O", 0.1642, 0.8504, 0.4341], ["O", 0.8409, 0.8504, 0.8917], ["Ga", 0.3248, 0.0221, 0.4476], ["O", 0.0743, 0.9344, 0.7027], ["Ga", 0.9053, 0.0304, 0.8696], ["O", 0.2294, 0.6294, 0.4034], ["Ga", 0.4793, 0.1333, 0.7816], ["Ca", 0.2831, 0.7696, 0.6134], ["Ca", 0.4504, 0.3738, 0.4935], ["O", 0.3221, 0.9584, 0.2321], ["Ca", 0.0144, 0.6215, 0.3837], ["O", 0.7446, 0.6651, 0.2796], ["Ca", 0.8052, 0.8375, 0.7177], ["Ca", 0.7482, 0.846, 0.4369], ["O", 0.5153, 0.8099, 0.4579], ["O", 0.5081, 0.935, 0.6167], ["O", 0.9707, 0.4113, 0.4319], ["O", 0.8308, 0.7609, 0.6435], ["Ca", 0.5866, 0.11, 0.674], ["O", 0.6872, 0.1099, 0.5012], ["O", 0.499, 0.1337, 0.8505], ["O", 0.5486, 0.0293, 0.7523], ["O", 0.1005, 0.8267, 0.5913], ["Ga", 0.6875, 0.574, 0.342], ["O", 0.1677, 0.3282, 0.39], ["Ga", 0.2152, 0.4243, 0.32], ["Ga", 0.594, 0.0013, 0.4476], ["O", 0.1334, 0.8087, 0.3234], ["Ga", 0.2497, 0.9405, 0.7095], ["Ca", 0.8444, 0.3963, 0.279], ["H", 0.2769, 0.884, 0.2078], ["H", 0.8862, 0.5911, 0.1926], ["H", 0.7987, 0.2227, 0.1913], ["H", 0.0485, 0.9392, 0.2265], ["H", 0.1424, 0.3475, 0.9247], ["H", 0.1856, 0.6681, 0.9236], ["H", 0.5237, 0.5469, 0.9172], ["H", 0.1367, 0.2168, 0.8726]]}, "structure_after_r2scan": {"lattice_angstrom": [[11.0, 0.0, 0.0], [-5.5, 9.526, 0.0], [0.0, 0.0, 26.478]], "sites_fractional": [["Mo", 0.205, 0.7227, 0.06], ["S", 0.8719, 0.3894, 0.9996], ["S", 0.8704, 0.3885, 0.1174], ["Mo", 0.3707, 0.0558, 0.0597], ["S", 0.0381, 0.7252, 0.0021], ["S", 0.0367, 0.7214, 0.1191], ["Mo", 0.2051, 0.2231, 0.0604], ["S", 0.8724, 0.8914, 0.0019], ["S", 0.8691, 0.8892, 0.1199], ["Mo", 0.372, 0.556, 0.0599], ["S", 0.0372, 0.2212, 0.0016], ["S", 0.0373, 0.2231, 0.1195], ["Mo", 0.5374, 0.8886, 0.0584], ["S", 0.2056, 0.557, 0.001], ["S", 0.2051, 0.5559, 0.1189], ["Mo", 0.5367, 0.3891, 0.0594], ["S", 0.2033, 0.056, 0.0012], ["S", 0.2061, 0.0575, 0.1197], ["Mo", 0.704, 0.7238, 0.0596], ["S", 0.3697, 0.3882, 0.0007], ["S", 0.373, 0.391, 0.1194], ["Mo", 0.8699, 0.0556, 0.0602], ["S", 0.5378, 0.7221, 0.9999], ["S", 0.5377, 0.723, 0.1188], ["Mo", 0.7043, 0.2219, 0.0586], ["S", 0.3696, 0.8892, 0.0002], ["S", 0.3726, 0.889, 0.118], ["Mo", 0.8699, 0.555, 0.0592], ["S", 0.5364, 0.2218, 0.0001], ["S", 0.5387, 0.2226, 0.1185], ["Mo", 0.0376, 0.8911, 0.0612], ["S", 0.7038, 0.5567, 0.0001], ["S", 0.703, 0.5568, 0.117], ["Mo", 0.0379, 0.3896, 0.0595], ["S", 0.7052, 0.0554, 0.9997], ["S", 0.7012, 0.0539, 0.1178], ["O", 0.5565, 0.3334, 0.2561], ["O", 0.6577, 0.7145, 0.3633], ["O", 0.6983, 0.185, 0.3261], ["O", 0.815, 0.2602, 0.7963], ["O", 0.0469, 0.2238, 0.4862], ["O", 0.0944, 0.1148, 0.8702], ["Ca", 0.5445, 0.6992, 0.2728], ["Ca", 0.8656, 0.1336, 0.7413], ["Ca", 0.4373, 0.584, 0.4033], ["O", 0.6407, 0.3586, 0.4583], ["O", 0.3318, 0.0515, 0.6618], ["Ga", 0.0025, 0.857, 0.4487], ["Ca", 0.1367, 0.4086, 0.5542], ["Ga", 1.0, 0.6236, 0.564], ["Ga", 0.7666, 0.3453, 0.7489], ["Ca", 0.4867, 0.6632, 0.53], ["O", 0.1472, 0.498, 0.7879], ["O", 0.0246, 0.7866, 0.8131], ["O", 0.3832, 0.4379, 0.7842], ["Ca", 0.6607, 0.7582, 0.8401], ["Ca", 0.5845, 0.2601, 0.3781], ["O", 0.8374, 0.5598, 0.5264], ["Ca", 0.5449, 0.4878, 0.7254], ["Ga", 0.6259, 0.8562, 0.6357], ["Ca", 0.5286, 0.0913, 0.5583], ["Ca", 0.8978, 0.8588, 0.3261], ["O", 0.884, 0.5347, 0.7429], ["O", 0.8324, 0.1411, 0.8911], ["O", 0.0626, 0.9791, 0.2593], ["Ca", 0.8287, 0.3379, 0.4977], ["O", 0.249, 0.7687, 0.712], ["O", 0.341, 0.9495, 0.5138], ["O", 0.8188, 0.2841, 0.6898], ["Ca", 0.9102, 0.2197, 0.3735], ["Ga", 0.3994, 0.2932, 0.2962], ["O", 0.6086, 0.6061, 0.4697], ["O", 0.788, 0.1984, 0.226], ["O", 0.4143, 0.3796, 0.6544], ["O", 0.3518, 0.5891, 0.3214], ["O", 0.848, 0.0263, 0.3077], ["O", 0.2673, 0.1448, 0.4581], ["O", 0.2165, 0.4462, 0.6869], ["Ca", 0.3274, 0.546, 0.8488], ["O", 0.49, 0.4092, 0.3531], ["Ca", 0.2705, 0.7336, 0.4773], ["Ga", 0.0036, 0.8782, 0.6348], ["O", 0.6799, 0.8475, 0.5713], ["O", 0.1008, 0.1984, 0.7442], ["Ga", 0.375, 0.5305, 0.6464], ["O", 0.398, 0.2135, 0.5587], ["Ca", 0.5752, 0.4019, 0.8457], ["O", 0.9356, 0.8931, 0.5063], ["Ca", 0.9603, 0.3903, 0.8581], ["O", 0.363, 0.113, 0.3137], ["Ca", 0.5412, 0.1047, 0.2556], ["Ca", 0.9563, 0.7279, 0.8954], ["O", 0.9844, 0.5347, 0.6254], ["O", 0.7078, 0.6418, 0.7793], ["O", 0.4606, 0.7814, 0.8216], ["Ga", 0.74, 0.5494, 0.4653], ["O", 0.648, 0.2993, 0.6127], ["Ca", 0.0858, 0.019, 0.7941], ["Ga", 0.1388, 0.4369, 0.4402], ["O", 0.0517, 0.052, 0.6065], ["Ga", 0.2116, 0.3885, 0.7551], ["O", 0.8375, 0.9684, 0.8018], ["O", 0.7233, 0.9496, 0.6924], ["Ga", 0.2108, 0.9557, 0.2872], ["O", 0.7824, 0.4771, 0.35], ["O", 0.1497, 0.3824, 0.8928], ["Ca", 0.7655, 0.7007, 0.5648], ["Ga", 0.8631, 0.6248, 0.7969], ["Ca", 0.4888, 0.8194, 0.7375], ["O", 0.321, 0.5993, 0.5936], ["O", 0.9945, 0.9894, 0.4043], ["O", 0.7151, 0.0092, 0.3986], ["Ca", 0.228, 0.7662, 0.8101], ["O", 0.526, 0.6823, 0.6771], ["Ca", 0.185, 0.0251, 0.5466], ["Ca", 0.6466, 0.0675, 0.8409], ["Ga", 0.8384, 0.3507, 0.6238], ["O", 0.4579, 0.0223, 0.4103], ["O", 0.8664, 0.6881, 0.4218], ["Ga", 0.1159, 0.1614, 0.4352], ["O", 0.5453, 0.5112, 0.5657], ["Ca", 0.8752, 0.0614, 0.5463], ["O", 0.8127, 0.519, 0.8557], ["O", 0.2364, 0.292, 0.2813], ["O", 0.5217, 0.8936, 0.2942], ["Ga", 0.5133, 0.3566, 0.6011], ["Ca", 0.9929, 0.1754, 0.2523], ["Ga", 0.68, 0.0066, 0.329], ["O", 0.8158, 0.5064, 0.2119], ["Ga", 0.6533, 0.5153, 0.2287], ["O", 0.099, 0.5727, 0.5227], ["Ca", 0.3268, 0.7827, 0.3448], ["O", 0.1276, 0.6537, 0.8841], ["O", 0.5426, 0.576, 0.2031], ["O", 0.0248, 0.3621, 0.3047], ["O", 0.5795, 0.3061, 0.7482], ["O", 0.2826, 0.0065, 0.7759], ["O", 0.523, 0.5532, 0.8858], ["Ca", 0.2026, 0.1753, 0.6707], ["Ca", 0.0703, 0.5366, 0.7075], ["O", 0.8961, 0.2728, 0.5748], ["O", 0.2964, 0.4868, 0.4821], ["O", 0.1545, 0.8374, 0.4365], ["O", 0.8378, 0.8465, 0.8953], ["Ga", 0.3163, 0.0078, 0.4503], ["O", 0.0602, 0.9229, 0.7033], ["Ga", 0.8984, 0.0268, 0.8731], ["O", 0.2197, 0.6123, 0.4049], ["Ga", 0.47, 0.1324, 0.7839], ["Ca", 0.2817, 0.7819, 0.6213], ["Ca", 0.4412, 0.3628, 0.4932], ["O", 0.31, 0.9481, 0.2305], ["Ca", 0.0047, 0.6074, 0.3852], ["O", 0.7351, 0.6528, 0.28], ["Ca", 0.8135, 0.8184, 0.7212], ["Ca", 0.7351, 0.8304, 0.4361], ["O", 0.5048, 0.7978, 0.4585], ["O", 0.5091, 0.9342, 0.6244], ["O", 0.9557, 0.3945, 0.4273], ["O", 0.8234, 0.7459, 0.644], ["Ca", 0.5629, 0.1206, 0.6763], ["O", 0.6837, 0.1002, 0.4999], ["O", 0.5188, 0.1772, 0.8488], ["O", 0.5532, 0.0399, 0.7547], ["O", 0.092, 0.8079, 0.5905], ["Ga", 0.6753, 0.5605, 0.3424], ["O", 0.1629, 0.3186, 0.3903], ["Ga", 0.2056, 0.4117, 0.3216], ["Ga", 0.5845, 0.9891, 0.4474], ["O", 0.1288, 0.7951, 0.3238], ["Ga", 0.2325, 0.9283, 0.7118], ["Ca", 0.8367, 0.3852, 0.2806], ["H", 0.2688, 0.8615, 0.2119], ["H", 0.8913, 0.5978, 0.2025], ["H", 0.7975, 0.2306, 0.1916], ["H", 0.0406, 0.9294, 0.2275], ["H", 0.128, 0.3386, 0.9255], ["H", 0.1741, 0.6497, 0.9144], ["H", 0.5447, 0.5726, 0.9211], ["H", 0.13, 0.2158, 0.8754]]}, "definitions": "The barrier for holes is the channel's valence edge less the insulator's, and that for electrons is the insulator's conduction edge less the channel's. By our own rule, the glass's valence edge passes over one filled level for every 20 anions, which in oxides usually puts it 0.2 to 0.7 eV under the highest, and with nitrogen can put it further. Its conduction edge passes over up to as many empty levels that are spread over fewer than ten atoms.", "run_times": ["r²SCAN and HSE06 on the channel in our DFT code, 2 runs (3 to 12 atoms): 8 to 30 s each on 16 vCPUs (AMD EPYC, Intel Xeon).", "melt, quench and vibrations of the glass with PET-MAD, 6 runs (121 atoms): 2,902 to 3,726 s each on 4 vCPUs (AMD EPYC).", "r²SCAN relaxation of the glass in our DFT code, 6 runs (121 atoms): 150 to 550 s each on 16 vCPUs (AMD EPYC, Intel Xeon).", "levels of the glass in our DFT code, once with HSE06 and twice with dielectric-dependent PBE0, 6 runs (121 atoms): 398 to 678 s each on 16 vCPUs (AMD EPYC, Intel Xeon).", "melt and quench of the film with PET-MAD, 16 runs (144 atoms): 1,840 to 4,546 s each on 4 vCPUs (AMD EPYC).", "relaxation of the sheet on the film with PET-MAD and D3, 16 runs (180 atoms): 439 to 1,030 s each on 4 vCPUs (AMD EPYC).", "r²SCAN+rVV10 relaxation of the stack in our DFT code, 16 runs (180 atoms): 79 to 200 s each on 16 vCPUs (AMD EPYC, Intel Xeon)."]}